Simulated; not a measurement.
{"formula": "LiGa(NH2)4", "space_group": "P2_1", "property": "relaxed structure and formation energy", "method": {"name": "r²SCAN+rVV10", "program": "dft", "known_error": "On layered crystals in our tests, it missed measured formation enthalpies by 0.08 eV per atom and volumes by 1.9% on average. Its competing phases and elements may have used one too. Put on one zero, their energies agreed within 0.13 meV per atom in nine of ten, but about one magnetic run in fifty ended in another state."}, "notes": ["The hull is built from a list of measured and predicted phases of these elements, in the same method. Most of those were relaxed by a learned potential and then loosely by DFT, which in a few left the potential's cell as it was.", "The formation energy leaves out zero-point energy, which matters with so much hydrogen, and in our tests those of compounds rich in N–H bonds lay 0.06 to 0.19 eV per atom below their measured enthalpies.", "A label such as N1 counts that element's sites, in the structure's order.", "The formation energy is relative to bcc Li, α-Ga, N₂ molecules and H₂ molecules.", "The gap in r²SCAN+rVV10 is typically 20 to 30% too narrow, by our tests."], "values": {"formation_energy_eV_per_atom": -0.478, "energy_above_hull_meV_per_atom": 6, "cohesive_energy_eV_per_atom": 3.52, "band_gap_eV": 3.51, "gap_is_direct": true, "least_direct_gap_eV": 3.51, "density_g_per_cm3": 1.97, "volume_Å3_per_atom": 8.46, "magnetic_order": "none", "dimensions_of_bonding": 2, "is_polar": true, "nearest_neighbours_Å": {"N–H": 1.01, "Ga–N": 1.91, "Li–N": 2.05}, "neighbours": {"Li": "4 N at 2.05 to 2.12 Å [LiN₄, with angles of 89 to 120°]", "Ga": "4 N (1 at 1.91, 2 at 1.92 and 1 at 1.94 Å) [GaN₄ tetrahedron, angles 100 to 115°]", "N1, N2, N3 and N4": "2 H at 1.01 to 1.02 Å (104 to 107° apart), 1 Ga at 1.91 to 1.94 Å and 1 Li at 2.05 to 2.12 Å", "H1, H2, H3 and H4": "1 N at 1.02 Å, facing 1 N at 2.57 to 2.73 Å (N–H···N 137 to 163°)", "H5, H6, H7 and H8": "1 N at 1.01 to 1.02 Å, facing 1 N at 2.78 to 2.89 Å (N–H···N 115 to 143°, beyond van der Waals contact)"}, "shortest_distances_of_other_pairs_Å": {"Li–Ga": 2.74}, "lowest_mixture_of_other_formulas": [{"formula": "NH3", "space_group": "P2_13", "share_of_atoms": 0.571, "formation_energy_eV_per_atom": -0.365, "structure_is_from": "the Materials Project"}, {"formula": "LiNH2", "space_group": "I-4", "share_of_atoms": 0.286, "formation_energy_eV_per_atom": -0.587, "structure_is_from": "the Materials Project"}, {"formula": "GaN", "space_group": "P6_3mc", "share_of_atoms": 0.143, "formation_energy_eV_per_atom": -0.713, "structure_is_from": "the Materials Project"}], "energy_above_that_mixture_meV_per_atom": -1}, "structure": {"cell": {"a": 5.834, "b": 7.285, "c": 5.741, "beta": 103.85}, "sites": [["Li", "2a", 0.1173, 0, 0.3934], ["Ga", "2a", 0.3777, 0.2773, 0.65], ["N", "2a", 0.2382, 0.4879, 0.7594], ["N", "2a", 0.2409, 0.0613, 0.7626], ["N", "2a", 0.2459, 0.2539, 0.3113], ["N", "2a", 0.2841, 0.7793, 0.2825], ["H", "2a", 0.158, 0.0986, 0.8925], ["H", "2a", 0.113, 0.3463, 0.2558], ["H", "2a", 0.2484, 0.4864, 0.9386], ["H", "2a", 0.2206, 0.6612, 0.3386], ["H", "2a", 0.2147, 0.7814, 0.1019], ["H", "2a", 0.3191, 0.6066, 0.7314], ["H", "2a", 0.3726, -0.0228, 0.8502], ["H", "2a", 0.359, 0.2694, 0.2037]], "relaxed_in": "r²SCAN+rVV10", "before_relaxation": {"source": "a calculated one from the Materials Project", "space_group": "P2_1", "cell": {"a": 6.191, "b": 7.985, "c": 6.601, "beta": 104.11}, "sites": [["Li", "2a", 0.147, 0, 0.4031], ["Ga", "2a", 0.3468, 0.2832, 0.6352], ["N", "2a", 0.1987, 0.4686, 0.7325], ["N", "2a", 0.2381, 0.0747, 0.7317], ["N", "2a", 0.249, 0.2468, 0.3374], ["N", "2a", 0.3313, 0.8043, 0.2914], ["H", "2a", 0.1185, 0.1014, 0.8105], ["H", "2a", 0.1205, 0.3236, 0.2686], ["H", "2a", 0.2058, 0.4529, 0.8879], ["H", "2a", 0.2661, 0.6919, 0.3218], ["H", "2a", 0.2768, 0.8177, 0.1327], ["H", "2a", 0.2822, 0.5788, 0.726], ["H", "2a", 0.3598, 0.0149, 0.8407], ["H", "2a", 0.373, 0.2646, 0.2613]]}}, "notes_on_the_results": {"notes": ["DFT reaches this structure both by itself and after a learned potential has taken the relaxation's first steps. No distortion of lower symmetry was looked for, except any that an order of spins or orbitals brings, so the crystal may be unstable against one.", "Through its 4 N, Li shares an edge with 1 Ga, and corners with 2 Ga. Through its 4 N, Ga shares an edge with 1 Li, and corners with 2 Li.", "The strongest bonds, judged by their lengths, form layers, and the shortest contact between those is H–H at 2.18 Å. Between atoms other than H it is N–N at 3.44 Å.", "The crystal lies 6 meV per atom above another structure of this formula, one from the Materials Project in space group P2_1/c. That structure has a formation energy of −0.484 eV per atom and 8.3 Å³ per atom, and is listed with 56 atoms in its primitive cell. On its own mesh of k-points, that structure's gap is 3.7 eV in r²SCAN+rVV10.", "No moments survive from a start with parallel spins.", "The band gap is direct, at Γ."]}, "run_times": {"relaxation_and_ground_state": ["The learned potential PET-MAD, first guess at the structure, which DFT may not use (28 atoms): 19 s on 4 vCPUs (AMD EPYC).", "r²SCAN+rVV10 single point, 2 runs (28 atoms, spin-polarised): 7 s (45 k-points) and 8 s (36 k-points) on 16 vCPUs (AMD EPYC).", "r²SCAN+rVV10 relaxation, 4 runs (28 atoms): from 7 s (36 k-points, 2 steps) to 17 s (45 k-points, 12 steps) on 16 vCPUs (AMD EPYC), summing to 49 s.", "r²SCAN+rVV10 single point with band energies (28 atoms, 40 k-points, bands at 108 k-points): 12 s on 16 vCPUs (AMD EPYC).", "r²SCAN+rVV10 single point with band energies (28 atoms, 40 k-points, bands at 5 k-points): 14 s on 4 vCPUs (AMD EPYC).", "Together these used 22 vCPU-minutes."]}}